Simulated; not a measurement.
{"formula": "CuGa2Se3I", "space_group": "Cm", "property": "refractive index and optical absorption", "method": {"name": "r²SCAN+rVV10 by independent particles, moved to HSE06's gap, without excitons, local fields, phonons or spin–orbit coupling", "program": "dft", "known_error": "In our tests on 54 crystals with direct gaps over 1.2 eV, it missed the refractive index measured below the gap by 3% on average, while Abbe numbers were about a quarter too high, and absorption near the edge was often only half the measured."}, "notes": ["If p, d or f levels of I form a band edge, spin–orbit coupling mixes them, which can brighten a weak or forbidden transition, though not one that parity forbids, and can shrink the spread between polarisations.", "The onsets share the error of HSE06's gap. In our tests on 80 compounds of Cu or Ag, HSE06 missed the measured gap by 0.35 eV on average, and was usually too narrow.", "The remaining notes are on the crystal's structure and ground state.", "r²SCAN binds monovalent Cu in halides too weakly against divalent Cu and the metal, by 0.3 to 0.5 eV for each Cu atom in our tests against measurement. So it makes the real CuCl, CuBr and CuI unstable, and halides with less Cu too stable.", "r²SCAN+rVV10 puts Cu's and Ag's filled d levels too high, so such a compound's gap is typically 0.6 to 1.1 eV too narrow, and can close."], "caution": "Some of these results are doubtful; see the notes after them.", "values": {"refractive_index_at_long_wavelengths": 2.63, "electronic_permittivity": 6.92, "refractive_index_at_589_nm": 2.97, "refractive_index_at_589_nm_by_polarisation": {"along b": 2.89, "at 12° from a": 2.98, "at 22° from c": 3.05}, "birefringence_at_long_wavelengths": 0.093, "birefringence_at_589_nm": 0.155, "abbe_number": null, "onset_of_direct_absorption_at_1_per_μm_eV": 1.97, "onset_above_band_gap_eV": 0.34, "onset_of_direct_absorption_at_10_per_μm_eV": 2.91, "direct_absorption_at_589_nm_per_μm": 2.5, "efficiency_of_an_ideal_solar_cell_0.5_μm_thick_by_direct_absorption_percent": 23.6}, "structure": {"cell": {"a": 13.103, "b": 3.887, "c": 6.947, "beta": 99.4}, "sites": [["Cu", "2a", 0, 0, 0], ["Ga", "2a", 0.2619, 0, 0.7282], ["Ga", "2a", 0.5083, 0, 0.4934], ["Se", "2a", 0.4476, 0, 0.8071], ["Se", "2a", 0.6989, 0, 0.5292], ["Se", "2a", 0.9429, 0, 0.3079], ["I", "2a", 0.202, 0, 0.0595]], "relaxed_in": "r²SCAN+rVV10", "starting_structure": "a calculated one, made by putting other elements into a structure from the Materials Project or the Crystallography Open Database and relaxing it with the learned potential PET-OMat"}, "ground_state": {"method": "r²SCAN+rVV10", "program": "dft", "energy_above_hull_meV_per_atom": 21, "magnetic_order": "none"}, "notes_on_the_results": {"notes": ["Every transition is moved up by 0.77 eV, which makes the least direct gap 1.62 eV, as in HSE06. That is also its band gap.", "The transition across r²SCAN+rVV10's least direct gap, at Γ, is weak: its Kane energy 2|p|²/m is 0.92 eV, as a mean over polarisations. The first transition at that point whose mean Kane energy is 1 eV or more lies 0.35 eV higher.", "Direct absorption that is under 1 per μm, but can still matter in a thick piece, begins at the least direct gap of 1.62 eV.", "Some polarisation reaches 1 per μm at 1.65 eV, and at 2.14 eV all of them do, a spread of 0.49 eV. The first polarisation lies along b and the last nearly perpendicular to the bc plane, 90° apart. In between, the strongest absorption falls back to 2.0 per μm, at 1.98 eV.", "Up to 9 eV, the mean ε₂, smoothed by 0.1 eV, has peaks of 5.2 at 4.0 eV and 9.6 at 6.5 eV.", "Light of 589 nm lies above the direct gap, so the index there is the real part of a complex one, which we haven't tested and which can change fast with the wavelength. The mean index rises by 0.1606 from 656 to 486 nm, for an Abbe number of 12.3, which doesn't count, since the crystal absorbs at or near those wavelengths.", "Sunlight (AM1.5G) offers 24.8 mA/cm² above the band gap of 1.62 eV, of which a film 500 nm thick on a mirror, with no reflection at its front, absorbs 19.5. With only the radiative loss of a perfect absorber with that gap, a film's efficiency would be 23.6%.", "Spin–orbit coupling, which is left out, narrows the least direct gap by 0.05 eV, and may move the onsets by as much."]}, "run_times": {"this_property": ["HSE06 single point with band energies (7 atoms, 80 k-points, bands at 1 k-point): 35 s on 16 vCPUs (Intel Xeon).", "r²SCAN+rVV10 single point with independent-particle optics (7 atoms, 200 k-points, 100-point k-mesh for the optics, 88 bands, k·p interpolation between the k-points): 71 s on 4 vCPUs (Intel Xeon).", "r²SCAN+rVV10 single point with independent-particle optics (7 atoms, 200 k-points, 1 k-point for the optics, 12 empty bands): 82 s on 4 vCPUs (Intel Xeon).", "Together these used 20 vCPU-minutes."]}}